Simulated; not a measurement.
{"series": "About 7.5 foreign atoms per nm² between two crystals of IrAl(110)", "what_changes": "their element", "about": "These values are gathered from the members' own records, and the series may have further members that aren't given here. A pair of members is compared in the methods that have both. The methods disagree on it if two put it in opposite orders, each by more than any stated margin, and it's otherwise too close to tell if one is within that margin. Signs are counted likewise. A percentage is null where the mean size is within the margin. Agreement between methods doesn't show that they're right.", "quantities": [{"quantity": "the specific resistance at 300 K, in fΩ m²", "methods_and_checks": ["Landauer transmission at zero bias between perfect leads, by plane-wave DFT, with every method on one structure. The value is 1/G − (1/G₁ + 1/G₂)/2, where G₁ and G₂ are the ballistic conductances of the two leads alone. A join with foreign atoms is in the lowest form that was found with the conductors' faces free to rearrange, and not as a process would leave it. Leads of one conductor are aligned or twinned, so their clean join has no ordinary grain boundary and little or no resistance, whereas two conductors' has its own. Its values can differ twofold between nearly tied forms, or between repeats. This method missed its lab check. On sharp joins of 27 pairs of elemental metals, the main method differed from the resistances measured in cold, mostly sputtered multilayers by a factor of 1.8 on average, with 16 too high, and several off by over threefold. A magnet counted by a quarter of the sum of its two spins' resistances. Without the 4 pairs that mix most in those samples the mean factor was 1.6. Where two pairs' measurements differ by over 75%, it ordered them rightly 83% of the time. Through a layer of h-BN it was many orders of magnitude under the one measurement, whose transferred sheet may not have been in clean contact. We found no usable measurement for a conducting liner, a residue or a compound's join."], "members": [{"member": "C", "note": "It has 7.9 per nm². From the bottom up, the repeat's layers of atoms around the C are 5 Al + 5 Ir / 5 Ir + 4 Al / 5 C + 4 Al + 3 Ir (over 1.5 Å) / 5 Al + 5 Ir / 5 Al + 5 Ir, with 2.1, 2.0, 2.2 and 2.1 Å between their mean heights. Those foreign atoms have 4 bonds to each other. The plane there that the fewest bonds between the leads' atoms cross has 73% as many as in the lower crystal, counting a bond as fading from 2.67 to 2.98 Å. Other forms, in r²SCAN: 4.44 (0.02 J/m² higher) and 4.84 (0.05 J/m² higher).", "r²SCAN": 6.0, "PBEsol": 5.34, "LAK": 7.5, "PBEsol+SOC": 6.45}, {"member": "Cl", "note": "It has 7.9 per nm². From the bottom up, the repeat's layers of atoms around the Cl are 5 Al + 5 Ir / 5 Cl / 5 Al + 5 Ir, with 2.4 and 2.3 Å between their mean heights. One plane there is crossed by no bond of under 2.98 Å between the leads' atoms. Other forms, in r²SCAN: 12.2 (0.03 J/m² higher) and 18.3 (0.05 J/m² higher).", "r²SCAN": 12.0, "LAK": 15.2, "PBEsol+SOC": 10.8}, {"member": "F", "note": "It has 7.9 per nm². From the bottom up, the repeat's layers of atoms around the F are 5 Al + 5 Ir / 4 Al + 4 Ir + 1 F / 4 F + 3 Al + 3 Ir (over 1.3 Å) / 5 Al + 5 Ir, with 2.1, 1.8 and 2.4 Å between their mean heights. The plane there that the fewest bonds between the leads' atoms cross has 57% as many as in the lower crystal, counting a bond as fading from 2.67 to 2.98 Å. Other forms, in r²SCAN: 9.81 (0.03 J/m² higher) and 8.69 (0.04 J/m² higher).", "r²SCAN": 11.6, "PBEsol": 10.9, "LAK": 14.1}, {"member": "N", "note": "It has 7.9 per nm². From the bottom up, the repeat's layers of atoms around the N are 5 Al + 5 Ir / 5 Al + 5 Ir / 3 N / 5 Al + 5 Ir (over 0.7 Å) / 2 N / 5 Al + 5 Ir / 5 Al + 5 Ir, with 2.1, 1.3, 1.1, 1.0, 1.3 and 2.1 Å between their mean heights. The plane there that the fewest bonds between the leads' atoms cross has 59% as many as in the lower crystal, counting a bond as fading from 2.67 to 2.98 Å. Other forms, in r²SCAN: 12.5 (0.02 J/m² higher).", "r²SCAN": 7.68, "PBEsol": 7.09, "LAK": 8.99, "PBEsol+SOC": 8.15}, {"member": "O", "note": "It has 7.9 per nm². From the bottom up, the repeat's layers of atoms around the O are 5 Al + 5 Ir / 5 Al + 5 Ir / 4 Al + 4 Ir + 1 O / 1 O / 4 Al + 4 Ir + 3 O (over 1.1 Å) / 5 Al + 5 Ir, with 2.1, 2.1, 0.9, 1.4 and 2.3 Å between their mean heights. The plane there that the fewest bonds between the leads' atoms cross has 40% as many as in the lower crystal, counting a bond as fading from 2.67 to 2.98 Å. Other forms, in r²SCAN: 13.9 (0.03 J/m² higher) and 11.5 (0.04 J/m² higher)."}]}, {"quantity": "the least work of separation that was found, with the foreign atoms free to take either face, in J/m²", "methods_and_checks": ["Plane-wave DFT, at 0 K, with the other methods as single points. A join with foreign atoms is in the lowest form that was found with the conductors' faces free to rearrange, and not as a process would leave it. Leads of one conductor are aligned or twinned, so their clean join has no ordinary grain boundary and little or no resistance, whereas two conductors' has its own. Its values can differ twofold between nearly tied forms, or between repeats. The work of separation is the least that was found for a cut at the join, with the foreign atoms free to take any place on either face, so a fast crack may need more. The leads' atoms only relax after each such move, though that can rebuild a face. None comes from or goes to the bulk on parting, so the faces keep any vacancies of the join. Works of adhesion missed our lab check, on 12 similar pairs, nearly all with Cu. Clean cells at 0 K differed from the measurements, most of which were made hot, by 99% of their size on average (10 too high)."], "members": [{"member": "C", "note": "It has 7.9 per nm². From the bottom up, the repeat's layers of atoms around the C are 5 Al + 5 Ir / 5 Ir + 4 Al / 5 C + 4 Al + 3 Ir (over 1.5 Å) / 5 Al + 5 Ir / 5 Al + 5 Ir, with 2.1, 2.0, 2.2 and 2.1 Å between their mean heights. Those foreign atoms have 4 bonds to each other. The plane there that the fewest bonds between the leads' atoms cross has 73% as many as in the lower crystal, counting a bond as fading from 2.67 to 2.98 Å. On parting, 1 Al of the leads moved by over 1 Å (up to 2.9), and the work includes whatever that rebuilding gains.", "r²SCAN": 2.98, "PBEsol": 3.21, "RPBE": 2.31}, {"member": "Cl", "note": "It has 7.9 per nm². From the bottom up, the repeat's layers of atoms around the Cl are 5 Al + 5 Ir / 5 Cl / 5 Al + 5 Ir, with 2.4 and 2.3 Å between their mean heights. One plane there is crossed by no bond of under 2.98 Å between the leads' atoms. A small or negative work, as in RPBE, is unsure, since these methods have no long-range dispersion and only r²SCAN relaxed the gap. A negative one can mean that the rearranged halves lie lower, or that the faces repel at that gap in that method.", "r²SCAN": 0.24, "PBEsol": 0.36, "RPBE": -0.15}, {"member": "F", "note": "It has 7.9 per nm². From the bottom up, the repeat's layers of atoms around the F are 5 Al + 5 Ir / 4 Al + 4 Ir + 1 F / 4 F + 3 Al + 3 Ir (over 1.3 Å) / 5 Al + 5 Ir, with 2.1, 1.8 and 2.4 Å between their mean heights. The plane there that the fewest bonds between the leads' atoms cross has 57% as many as in the lower crystal, counting a bond as fading from 2.67 to 2.98 Å. On parting, 2 Ir of the leads moved by over 1 Å (up to 3.8), and the work includes whatever that rebuilding gains.", "r²SCAN": 2.5, "PBEsol": 2.62, "RPBE": 1.74}, {"member": "N", "note": "It has 7.9 per nm². From the bottom up, the repeat's layers of atoms around the N are 5 Al + 5 Ir / 5 Al + 5 Ir / 3 N / 5 Al + 5 Ir (over 0.7 Å) / 2 N / 5 Al + 5 Ir / 5 Al + 5 Ir, with 2.1, 1.3, 1.1, 1.0, 1.3 and 2.1 Å between their mean heights. The plane there that the fewest bonds between the leads' atoms cross has 59% as many as in the lower crystal, counting a bond as fading from 2.67 to 2.98 Å. On parting, 1 Ir of the leads moved by over 1 Å (up to 1.1), and the work includes whatever that rebuilding gains.", "r²SCAN": 2.63, "PBEsol": 2.91, "RPBE": 1.94}, {"member": "O", "note": "It has 7.9 per nm². From the bottom up, the repeat's layers of atoms around the O are 5 Al + 5 Ir / 5 Al + 5 Ir / 4 Al + 4 Ir + 1 O / 1 O / 4 Al + 4 Ir + 3 O (over 1.1 Å) / 5 Al + 5 Ir, with 2.1, 2.1, 0.9, 1.4 and 2.3 Å between their mean heights. The plane there that the fewest bonds between the leads' atoms cross has 40% as many as in the lower crystal, counting a bond as fading from 2.67 to 2.98 Å.", "r²SCAN": 2.81, "PBEsol": 2.88, "RPBE": 2.12}], "agreement": {"margin": 0.05, "all methods": {"on_each_member's_sign": {"agree": 4, "disagree": 1}, "on_each_pair's_order": {"agree": 9, "disagree": 0, "too_close_to_tell": 1}}, "PBEsol against r²SCAN": {"on_each_member's_sign": {"agree": 5, "disagree": 0}, "on_each_pair's_order": {"agree": 9, "disagree": 0, "too_close_to_tell": 1}, "mean_difference": 0.164, "mean_absolute_difference_as_percent_of_the_mean_size": 7.3, "mean_absolute_difference_in_changes_between_members_as_percent_of_their_mean_size": 9.2}, "RPBE against r²SCAN": {"on_each_member's_sign": {"agree": 4, "disagree": 1}, "on_each_pair's_order": {"agree": 10, "disagree": 0}, "mean_difference": -0.64, "mean_absolute_difference_as_percent_of_the_mean_size": 28.7, "mean_absolute_difference_in_changes_between_members_as_percent_of_their_mean_size": 13.1}}}]}